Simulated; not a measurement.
{"formula": "Ti3Fe2Co", "space_group": "P-3m1", "property": "magnetocrystalline anisotropy and orbital moments", "method": {"name": "r²SCAN with spin–orbit coupling, in the projected form, by second variation, summed by tetrahedra", "program": "dft", "known_error": "On 20 ferromagnetic metals in our tests, given their measured structures and orders, it had the measured easy direction for 16 and the anisotropy constant within a factor of two for 10, but another order can reverse its sign. r²SCAN has no unique form for spins that can tilt. On 60 random magnets with small cells, in the DFT code but with smearing, older PAW data and coarser k-meshes, the spin–orbit part in its multicollinear form, which we trust less, differed from the projected form's by a median of 21%, and had the other sign for 6. In the projected form, second variation came within 10% of self-consistent runs for 56 of the 58 of those that had both."}, "notes": ["The anisotropy is for 0 K, and includes the dipolar energy. We haven't tested the orbital moments against measurements.", "An element's sites are numbered as they come in the structure.", "The remaining notes are on the crystal's structure and ground state.", "r²SCAN puts the magnetic metals Cr, Fe and Co too low in energy beside many of their compounds, so one that has been made can seem unstable, most of all where that element is among its competing phases.", "r²SCAN can give a metal moments that are too large, or that the real one lacks, and can choose the wrong order."], "caution": "Some of these results are doubtful; see the notes after them.", "structure": {"cell": {"a": 4.205, "c": 10.304}, "sites": [["Ti", "2c", 0, 0, 0.2478], ["Ti", "2d", "1/3", "2/3", 0.0818], ["Ti", "2d", "1/3", "2/3", 0.5837], ["Fe", "1a", 0, 0, 0], ["Fe", "1b", 0, 0, 0.5], ["Fe", "2d", "1/3", "2/3", 0.8326], ["Co", "2d", "1/3", "2/3", 0.3329]], "relaxed_in": "r²SCAN", "starting_structure": "a calculated one from the Alexandria database"}, "values": {"anisotropy_constant_MJ_per_m3": 0.0004, "anisotropy_energy_meV_per_magnetic_atom": 0.0001, "easy_axis": "c", "direction_is_clear_of_the_k_point_error": false, "spin_magnetisation_T": 0.16, "orbital_moments_μB": {"spins along c": {"Ti1": -0.016, "Ti2": -0.014, "Ti3": -0.015, "Fe1": 0.023, "Fe2": 0.021, "Fe3": 0.021, "Co": 0.044}, "spins along a": {"Ti1": -0.014, "Ti2": -0.015, "Ti3": -0.015, "Fe1": 0.022, "Fe2": 0.021, "Fe3": 0.02, "Co": 0.044}}}, "ground_state": {"method": "r²SCAN", "program": "dft", "energy_above_hull_meV_per_atom": 4, "magnetic_order": "ferrimagnetic"}, "notes_on_the_results": {"notes": ["Spin–orbit coupling is added to the collinear state by second variation. In r²SCAN the spin moments within atomic spheres are Ti1 −0.57, Ti2 −0.62, Ti3 −0.55, Fe1 1.24, Fe2 1.42, Fe3 1.29, Co 1.30 μB. The magnetic atoms are taken to be those of Fe1, Fe2, Fe3 and Co.", "The easy axis comes out as c. Spins at right angles to it, along a, cost 0.0001 meV per magnetic atom more, so K = 0.0004 MJ/m³, to within about 0.0103 from the k-points and how they are summed. K is too near its error, so which direction is easier isn't settled.", "In meV per magnetic atom, the energy along a less that along c is made of +0.0010 from spin–orbit coupling in second variation with smearing, −0.0008 from removing the smearing and −0.0001 from the dipolar fields between the atoms (without a sample's shape). Half the change in each element's spin–orbit energy is Ti +0.0005, Fe +0.0016, Co −0.0012. That splits what two elements cause together equally between them, and would add up to the first part if second order were exact. The shares leave out what removing the smearing adds, so they are at best a rough guide to which element causes the anisotropy.", "Orbital moments are means over a site's atoms, projected on orthogonalised (Löwdin) atomic orbitals, in second variation, and positive where parallel to the atom's spin.", "The anisotropy field 2|K|/M would be 0.0061 T and the hardness 0.14, but no field, magnetic hardness or energy product is given as a value, since K's sign isn't settled.", "The dipolar part is summed over the spin density of the run without spin–orbit coupling. It leaves out each atom's field on itself, taking an atom to be all the points that lie nearest to it.", "In its projected form, r²SCAN sees the spin density only along the direction that is being tested, so a tilt of the spins away from that direction has no exchange field.", "The finest k-mesh has 1,944 points. The directions' energies are summed on it by tetrahedra, which have no smearing but converge more slowly with the k-mesh. The density, the spin and orbital moments and the elements' shares have a Gaussian smearing of 0.1 eV. The PAW data and the cutoff, of 561 eV, are the defaults of the DFT code."]}, "run_times": {"this_property": ["r²SCAN single point (12 atoms, 243 k-points, spin-polarised): 31 s on 4 vCPUs (Intel Xeon).", "NumPy and SciPy, dipolar sum over the spin density: 8 s on 4 vCPUs (Intel Xeon).", "r²SCAN single point with force-theorem magnetic anisotropy, continued from the converged state (12 atoms, 243 k-points, 1,944-point k-mesh for the non-self-consistent bands, spin-polarised): 4.5 min on 4 vCPUs (Intel Xeon).", "Together these used 21 vCPU-minutes."]}}